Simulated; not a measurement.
{"conductor": "MoSi2 (C11b)", "boundary": "(323) twin boundary", "disorientation_deg": 44, "series": ["The resistance of grain boundaries in MoSi2 (C11b): twins by 180° about the boundary's normal", "The resistance of the (323) twin boundary in C11b conductors"], "method": "Landauer transmission at zero bias between two semi-infinite perfect crystals, from plane-wave PAW DFT in our DFT code, in r²SCAN, PBEsol and LAK (the meta-GGA of Lebeda, Aschebrock and Kümmel), all on one structure. The junction's potential comes from a slab of 249 atoms, with about 25 Å or more of each crystal, k-points that span 38 Å or more, a Gaussian smearing of 0.1 eV and no search for lower electronic states. The program then solved that slab again with Fermi–Dirac occupations at 300 K, on k-points that it chose for an error of 1% in the resistance (396 inequivalent ones in r²SCAN, where the table of runs counts the first run's). Each crystal's potential comes from a bulk run of its own. The plane waves fade out smoothly around 450 eV in r²SCAN, 300 eV in PBEsol and 570 eV in LAK. The conductance per area, G, is averaged over the electrons' energies at 300 K, with the atoms at rest, and is summed over 1,259 inequivalent k-points in r²SCAN, which the program refined. With G₁ and G₂ the perfect crystals' ballistic conductances, the specific resistance is 1/G − (1/G₁ + 1/G₂)/2, a formula that takes the arriving electrons' directions to be randomised. 1 fΩ m² is 10⁻¹⁵ Ω m².", "structure_found_by": "The clean boundary is flat, ordered and at 0 K. 298 trials on interatomic potentials, ranked by the learned potential PET-MAD, proposed its forms, at the crystal's own composition. r²SCAN relaxed the best in a periodic bicrystal, whose boundaries are about 13 Å apart, and this is the lowest that ended soundly, or the simplest that ties with it. It was then set between two perfect crystals at r²SCAN's lattice, which were held at the offset of that bicrystal's grains, and r²SCAN relaxed the 20 Å between them again, in a slab with about 7 Å or more of each.", "tests": "On 15 ordered grain boundaries in 11 conductors, 25 Å of each crystal in the slab changed the resistance by at most 0.5%. Relaxing a region about 10 Å thicker around each of those boundaries changed its resistance by at most 2%. As a second code, SIESTA with TBtrans repeated 200 of our smaller ordered boundaries in PBEsol, on the same structures and by the same formula. Of those, 95 had a guest, and 183 were drawn at random. It gave no result on 2 more. Our DFT code's whole resistance differed from SIESTA's by a median 1.3%, and by at most 20%.", "lab_check": "We found no usable measurement of the resistance of a boundary or fault in such a compound. On elemental metals' clean boundaries this method missed its lab check, as in earlier studies, since real polycrystals resisted up to several times as much.", "doubts": ["Some of these results are doubtful; see the notes after them."], "results": {"r²SCAN": {"specific_resistance_fOhm_m2": 20.3, "conductance_per_fOhm_m2": 0.03527, "perfect_crystal's_ballistic_conductance_per_fOhm_m2": 0.123, "percent_of_channels_reflected": 71.4, "program's_estimate_of_the_k_sum's_error_in_the_conductance_percent": 0.8}, "PBEsol": {"specific_resistance_fOhm_m2": 16.4, "conductance_per_fOhm_m2": 0.04207, "perfect_crystal's_ballistic_conductance_per_fOhm_m2": 0.136, "percent_of_channels_reflected": 69.0, "program's_estimate_of_the_k_sum's_error_in_the_conductance_percent": 0.8}, "LAK": {"specific_resistance_fOhm_m2": 25.7, "conductance_per_fOhm_m2": 0.02886, "perfect_crystal's_ballistic_conductance_per_fOhm_m2": 0.111, "percent_of_channels_reflected": 74.1, "program's_estimate_of_the_k_sum's_error_in_the_conductance_percent": 0.8}}, "range_across_methods_as_percent_of_their_mean": 44.6, "resistivity_that_one_such_boundary_across_a_line_every_10_nm_would_add_uOhm_cm": {"r²SCAN": 203, "PBEsol": 164, "LAK": 257}, "copper_calculated_likewise": {"boundary": "Σ5 (210)[001] symmetric tilt boundary", "specific_resistance_fOhm_m2": {"r²SCAN": 0.142, "PBEsol": 0.14, "LAK": 0.146}, "this_boundary's_over_that": {"r²SCAN": 140, "PBEsol": 120, "LAK": 180}}, "the_boundary": {"about": "In r²SCAN, for the clean boundary in the periodic bicrystal. A bond joins unlike atoms within 3.28 Å. An atom is disturbed if its neighbours lie, as a root mean square, over a tenth of the shortest bond from their places in either grain.", "lattice_constants_A": [3.202, 3.202, 7.818], "energy_J_m2": 1.645, "excess_volume_A3_per_A2": 0.18, "repeat's_area_A2": 47.7, "the_boundary's_plane_is": "no mirror or glide plane", "disturbed_atoms_per_nm2": 37.8, "net_bonds_missing_per_nm2": 12.6, "shortest_distances_A": {"bicrystal": {"Mo–Mo": 2.72, "Mo–Si": 2.46, "Si–Si": 2.41}, "bulk": {"Mo–Mo": 3.2, "Mo–Si": 2.6, "Si–Si": 2.58}}}, "its_electrons": {"method": "r²SCAN", "percent_reflected_at_0.15_eV_below_the_Fermi_level_at_it_and_0.15_eV_above": [65, 72, 69], "least_and_most_Bader_charge_e": {"between_the_crystals": {"Si": [-0.15, -0.02], "Mo": [0.13, 0.25]}, "in_the_lower_crystal": {"Mo": 0.16, "Si": -0.08}}}, "structure": {"repeat_in_the_plane_A": [[5.4376, -5.6431, 0.0], [3.0108, 5.6431, 0.0]], "lower_crystal": {"fills_the_heights_below_A": 3.376, "vectors_A": [[-3.0108, -5.6431, 0.0], [5.4376, -5.6431, 0.0], [1.2134, -4.2806, 0.8406]], "atoms_A": [["Mo", 9.337, -0.539, 5.477], ["Si", 6.911, -1.061, 6.323], ["Si", 4.527, -1.573, 7.153]]}, "atoms_between_A": [["Si", 7.536, -1.379, 3.785], ["Mo", 3.896, 2.38, 3.797], ["Si", 5.696, 0.495, 3.799], ["Si", 3.312, -0.019, 4.624], ["Mo", 5.109, -1.901, 4.638], ["Si", 1.47, 1.857, 4.639], ["Si", 4.525, -4.299, 5.469], ["Mo", 0.886, -0.543, 5.483], ["Si", 2.683, -2.425, 5.485], ["Si", 3.309, 2.707, 6.311], ["Mo", 5.108, 0.823, 6.32], ["Si", 6.907, -1.062, 6.319], ["Si", 4.525, -1.575, 7.139], ["Si", 2.682, 0.302, 7.149], ["Mo", 6.323, -3.459, 7.154], ["Si", 0.298, -0.213, 7.991], ["Si", 3.893, -3.977, 8.014], ["Mo", 2.099, -2.101, 8.014], ["Mo", 6.321, -0.728, 8.827], ["Si", 4.514, 1.165, 8.846], ["Si", 2.689, 3.035, 8.866], ["Si", 3.901, -1.237, 9.646], ["Si", 5.727, -3.132, 9.659], ["Mo", 2.075, 0.634, 9.682], ["Si", 8.104, 0.106, 10.484], ["Mo", 6.313, 1.988, 10.553], ["Si", 4.5, 3.88, 10.565], ["Mo", 2.081, 3.379, 11.342], ["Si", 5.754, -0.399, 11.368], ["Si", 3.914, 1.453, 11.426], ["Si", 5.065, -2.694, 12.055], ["Mo", 3.345, -0.855, 12.066], ["Si", 1.555, 0.97, 12.089], ["Mo", 4.563, 3.082, 13.18], ["Si", 6.29, 1.212, 13.205], ["Si", 2.705, 4.954, 13.21], ["Mo", 5.719, -3.966, 14.131], ["Si", 2.128, -0.149, 14.141], ["Si", 3.965, -2.103, 14.154], ["Si", 2.763, 2.258, 14.804], ["Mo", 4.542, 0.335, 14.908], ["Si", 6.332, -1.542, 14.915], ["Si", 5.117, 2.735, 15.707], ["Mo", 3.321, 4.645, 15.721], ["Si", 6.94, 0.865, 15.754], ["Si", 2.743, -0.497, 16.596], ["Mo", 4.541, -2.38, 16.596], ["Si", 0.915, 1.388, 16.602], ["Si", 5.13, 0.014, 17.396], ["Mo", 3.333, 1.9, 17.412], ["Si", 6.972, -1.855, 17.423], ["Si", 3.912, 4.298, 18.255], ["Si", 5.754, 2.42, 18.269], ["Mo", 7.555, 0.538, 18.269], ["Si", 5.132, -2.709, 19.107], ["Mo", 3.33, -0.823, 19.103], ["Si", 1.536, 1.059, 19.112], ["Si", 3.918, 1.574, 19.932], ["Mo", 2.12, 3.457, 19.942], ["Si", 5.756, -0.301, 19.947], ["Si", 8.143, 0.211, 20.78], ["Mo", 6.344, 2.094, 20.782], ["Si", 4.545, 3.978, 20.79], ["Si", 3.919, -1.152, 21.621], ["Mo", 2.12, 0.733, 21.624], ["Si", 5.759, -3.028, 21.634], ["Si", 2.707, 3.128, 22.461], ["Mo", 6.345, -0.63, 22.465], ["Si", 4.545, 1.256, 22.472]], "upper_crystal": {"fills_the_heights_above_A": 22.885, "vectors_A": [[3.0108, 5.6431, 0.0], [-5.4376, 5.6431, 0.0], [-1.2134, 4.2806, 0.8406]], "atoms_A": [["Mo", -0.888, 0.539, 18.262], ["Si", 1.538, 1.061, 19.107], ["Si", 3.921, 1.573, 19.938]]}}, "notes_on_the_results": {"doubts": ["In r²SCAN, PBEsol and LAK: a crystal has few channels. "]}, "run_times": ["r²SCAN relaxation between two leads, in our DFT code (117 atoms): 17 s on one H200.", "r²SCAN transmission in our DFT code (249 atoms): 3,749 s on one H200.", "PBEsol transmission in our DFT code (249 atoms): 1,449 s on one H200.", "LAK transmission in our DFT code (249 atoms): 6,704 s on one H200."]}